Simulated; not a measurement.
{"formula": "PrIr2B2", "space_group": "Fddd", "property": "optical response and colour of a metal", "method": {"name": "r²SCAN", "program": "our DFT code", "known_error": "In our tests on 21 metals, its reflectance near 633 nm missed the measured one by 4 percentage points in the median, but by 19 to 28 in copper, TiN and AuAl₂, and in an earlier test by 38 in VN."}, "notes": ["The spectrum is that of independent particles, without local fields or spin–orbit coupling. The free electrons' damping isn't calculated, but taken as 0.1 eV. The transitions between bands are smeared by 0.1 eV, and their lifetimes, which would smooth peaks and dips, are left out.", "A reflectance is a flat surface's at normal incidence, and the colour is that of its mirror reflection in daylight. They and ε are means over polarisations. The film is free-standing and has that mean ε, and the sunlight is AM1.5G. The sphere is far smaller than the wavelength, and a value for a range is a mean over photon energy. The dip is the lowest clear local minimum from 390 to 750 nm, and its place is only rough.", "The 4f electrons of Pr are held in the core, so every transition from or to them is missing.", "The lowest plasmon is taken as the first energy at which ε₁ rises through zero with an ε₂ under 2, or under 5 if that zero is sharp. The strongest peak of energy loss can lie far higher. Over 8 eV ε₁ often grazes zero, so the plasmon can be many eV wide, and another zero could have counted. Its energy hasn't been tested against measurement.", "The remaining notes are on the crystal's structure and ground state.", "Pr is calculated as trivalent, with its 4f electrons held in the core, so their moment and levels are left out. Its PAW file is pslibrary's, regenerated with an added f projector that was set by agreement with VASP.", "The ground state's values with spin–orbit coupling are our DFT code's without it, plus the changes that VASP finds in r²SCAN, since our DFT code can't add it with our PAW files that hold 4f electrons in the core."], "values": {"unscreened_plasma_energy_of_free_electrons_eV": 3.93, "least_unscreened_plasma_energy_over_polarisations_eV": 3.16, "polarisation_of_plasmon_and_onset": "along a", "lowest_plasmon_eV": 12.51, "interband_onset_eV": null, "reflectance_percent": {"450 nm": 44, "550 nm": 38, "633 nm": 36, "650 nm": 36}, "permittivity_at_633_nm": {"ε1": 8.3, "ε2": 11}, "dip_in_reflectance": {"wavelength_nm": 700, "reflectance_percent": 35}, "interband_ε2": {"0.5 eV": 50, "0.75 eV": 23, "1 eV": 14, "1.25 eV": 9.6, "1.5 eV": 9.9, "2 eV": 11, "3 eV": 17, "5 eV": 8.5}, "colour_CIELAB": {"L*": 68, "a*": 0, "b*": -6, "C*": 6}, "sunlight_absorbed_by_an_opaque_piece_percent": 52, "daylight_through_a_10_nm_film_percent": 35, "width_of_hyperbolic_range_eV": 0.0, "absorption_of_a_small_sphere_in_water_um2_per_um3": {"400 to 700 nm": 11, "700 to 1350 nm": 9.7}, "mean_interband_ε2_from_800_to_2500_nm": 19}, "structure": {"origin_choice": 2, "cell": {"a": 6.072, "b": 9.417, "c": 10.595}, "sites": [["Pr", "8a", 0.125, 0.125, 0.125], ["Ir", "16g", 0.125, 0.125, 0.4947], ["B", "16f", 0.125, 0.4469, 0.125]], "relaxed_in": "r²SCAN", "starting_structure": "a calculated one from the Materials Project"}, "ground_state": {"method": "r²SCAN", "program": "our DFT code", "energy_above_hull_meV_per_atom": 0, "magnetic_order_without_4f_moments": "none"}, "notes_on_the_results": {"notes": ["The free electrons' plasma energy is 3.93 eV (4.8 along a, 3.6 along b and 3.2 along c). The plasmon is given for light polarised along a, where the crystal conducts best. That polarisation's ε₁ first rises through zero at 1.56 eV, but with an ε₂ of 7.7 that is too damped to count as a plasmon. The lowest zero that is sharp, or has little loss, is the plasmon at 12.51 eV.", "Up to 8 eV, the mean ε₂ of the transitions between bands has a local peak of 17 at 3.0 eV. For light polarised along a, the ε₂ of the transitions between bands is already over 1 at 0.3 eV, the lowest energy that is looked at, so no onset is given. A clear window, in which it stays under 1 just above the plasmon, is looked for only where the plasmon lies under 5 eV.", "At 633 nm, by axis, ε is 5.5 + 6.9i along a, 8.0 + 9.0i along b and 11 + 16i along c. Depending on the polarisation, it reflects 29% along a, 35% along b and 45% along c, a contrast of 16 points.", "Between 0.5 and 5 eV, a small sphere of it in water absorbs with its most prominent peak at 1.40 eV, where its cross-section for each volume is 16 μm² per μm³ and ε is −3.7 + 6.7i for the polarisation that absorbs most. By 5 eV that cross-section has risen further, to 46. The sphere's plasmon needs ε₁ near −3.5 and a small ε₂.", "From 0.81 eV to 1.55 eV, ε₁ is negative for one polarisation and positive for another, and that is the widest of several such stretches. But to count as hyperbolic it has to be larger in size than ε₂ in both, and no such range is 0.05 eV wide. Within that stretch it comes nearest at 1.34 eV, where ε is −5.9 + 6.8i along a, −4.0 + 7.3i along b and 13 + 15i along c."]}, "run_times": {"this_property": ["Our DFT code, r²SCAN single point with independent-particle optics (10 atoms, 384 k-points, 77 empty bands): 24 min on 4 vCPUs (AMD EPYC)."]}}